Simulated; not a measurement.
{"formula": "Cu3SbSe3", "space_group": "Pnma", "property": "electric field gradients and quadrupole couplings", "method": {"name": "r²SCAN", "program": "dft", "known_error": "In our tests on 74 crystals, 83 quadrupole couplings of various elements lay typically 10% from the measured ones, and within 25% four times in five, though small ones can be far off."}, "notes": ["The gradients are for atoms at rest. Vzz is the tensor's principal value of largest size. A coupling is the size of eQVzz/h, for the isotope's tabulated quadrupole moment Q (Stone, IAEA, INDC(NDS)-0833, 2021). A site's number counts its element's sites in the structure's order.", "Spin–orbit coupling is left out, which can move the gradients at and beside Sb. In our tests it moved some heavy elements' by next to nothing, and Bi's in Bi₂Se₃ by over half.", "The remaining notes are on the crystal's structure and ground state.", "r²SCAN puts Cu's and Ag's filled d levels too high, so such a compound's gap is typically 0.6 to 1.1 eV too narrow, and can close."], "caution": "Some of these results are doubtful; see the notes after them.", "values": {"sites": {"Cu1": {"Vzz_1e21_V_per_m2": 3.58, "asymmetry": 0.29, "Vzz_axis": "at 80° to its shortest bond (to Se)", "isotope": "63Cu", "quadrupole_coupling_size_MHz": 19.1, "highest_NQR_line_MHz": 9.67}, "Cu2": {"Vzz_1e21_V_per_m2": 2.96, "asymmetry": 0.8, "Vzz_axis": "towards a neighbouring Se", "isotope": "63Cu", "quadrupole_coupling_size_MHz": 15.8, "highest_NQR_line_MHz": 8.69}, "Sb": {"Vzz_1e21_V_per_m2": -20.2, "asymmetry": 0.23, "isotope": "121Sb", "quadrupole_coupling_size_MHz": 265, "highest_NQR_line_MHz": 78.6}, "Se1": {"Vzz_1e21_V_per_m2": 17.0, "asymmetry": 0.67}, "Se2": {"Vzz_1e21_V_per_m2": 20.3, "asymmetry": 0.49}}}, "structure": {"cell": {"a": 8.017, "b": 10.604, "c": 6.829}, "sites": [["Cu", "4c", 0.209, 0.25, 0.0532], ["Cu", "8d", 0.1034, 0.0508, 0.2269], ["Sb", "4c", 0.2472, 0.25, 0.6165], ["Se", "4c", 0.0089, 0.25, 0.3555], ["Se", "8d", 0.1576, 0.0598, 0.8449]], "relaxed_in": "r²SCAN", "starting_structure": "a measured one from the Crystallography Open Database"}, "ground_state": {"method": "r²SCAN", "program": "dft", "energy_above_hull_meV_per_atom": 31, "magnetic_order": "none"}, "notes_on_the_results": {"notes": ["By Löwdin's projections, Cu1's d orbitals hold 9.83 electrons, and dxy + dx²−y² − (dxz + dyz)/2 − dz² is +0.04, with z along the axis of Vzz; Cu2's d orbitals hold 9.81 electrons, and dxy + dx²−y² − (dxz + dyz)/2 − dz² is −0.02, with z along the axis of Vzz. These counts move charge from anions to cations, so they compare only between sites with like neighbours, and to about 0.03 electron. A positive imbalance makes Vzz more positive, but uneven p orbitals, which aren't counted, often outweigh it.", "Where the asymmetry is near 1, Vzz's sign and axis say little."]}, "run_times": {"this_property": ["r²SCAN single point with electric field gradients (28 atoms, 72 k-points): 25 s on 16 vCPUs (AMD EPYC).", "r²SCAN single point (28 atoms, 72 k-points): 32 s on 16 vCPUs (AMD EPYC).", "Together these used 15 vCPU-minutes."]}}